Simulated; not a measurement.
{"formula": "Zr4Ga2Al9Si", "space_group": "Pmmm", "property": "optical response and colour of a metal", "method": {"name": "r²SCAN", "program": "dft", "known_error": "In our tests on 21 metals, its reflectance near 633 nm missed the measured one by 4 percentage points in the median, but by 19 to 28 in copper, TiN and AuAl₂, and in an earlier test by 38 in VN."}, "notes": ["The spectrum is that of independent particles, without local fields or spin–orbit coupling. The free electrons' damping isn't calculated, but taken as 0.1 eV. The transitions between bands are smeared by 0.1 eV, and their lifetimes, which would smooth peaks and dips, are left out.", "A reflectance is a flat surface's at normal incidence, and the colour is that of its mirror reflection in daylight. They and ε are means over polarisations. The film is free-standing and has that mean ε, and the sunlight is AM1.5G. The sphere is far smaller than the wavelength, and a value for a range is a mean over photon energy.", "The lowest plasmon is taken as the first energy at which ε₁ rises through zero with an ε₂ under 2, or under 5 if that zero is sharp. The strongest peak of energy loss can lie far higher. Over 8 eV ε₁ often grazes zero, so the plasmon can be many eV wide, and another zero could have counted. Its energy hasn't been tested against measurement."], "values": {"unscreened_plasma_energy_of_free_electrons_eV": 4.31, "least_unscreened_plasma_energy_over_polarisations_eV": 2.84, "polarisation_of_plasmon_and_onset": "along a", "lowest_plasmon_eV": 16.26, "interband_onset_eV": null, "reflectance_percent": {"450 nm": 56, "550 nm": 58, "633 nm": 57, "650 nm": 57}, "permittivity_at_633_nm": {"ε1": 8.0, "ε2": 32}, "interband_ε2": {"0.5 eV": 34, "0.75 eV": 24, "1 eV": 27, "1.25 eV": 26, "1.5 eV": 26, "2 eV": 32, "3 eV": 20, "5 eV": 13}, "colour_CIELAB": {"L*": 81, "a*": -1, "b*": 2, "C*": 2}, "sunlight_absorbed_by_an_opaque_piece_percent": 42, "daylight_through_a_10_nm_film_percent": 15, "width_of_hyperbolic_range_eV": 0.0, "absorption_of_a_small_sphere_in_water_um2_per_um3": {"400 to 700 nm": 10, "700 to 1350 nm": 4.5}, "mean_interband_ε2_from_800_to_2500_nm": 26}, "structure": {"cell": {"a": 3.946, "b": 4, "c": 17.272}, "sites": [["Zr", "2q", 0, 0, 0.1201], ["Zr", "2t", 0.5, 0.5, 0.3845], ["Ga", "2q", 0, 0, 0.3678], ["Al", "1b", 0.5, 0, 0], ["Al", "1d", 0.5, 0, 0.5], ["Al", "1e", 0, 0.5, 0], ["Al", "2r", 0, 0.5, 0.2483], ["Al", "2s", 0.5, 0, 0.2486], ["Al", "2t", 0.5, 0.5, 0.1233], ["Si", "1g", 0, 0.5, 0.5]], "relaxed_in": "r²SCAN", "starting_structure": "a calculated one, made by putting other elements into a structure from the Materials Project or the Crystallography Open Database and relaxing it with the learned potential PET-OMat"}, "ground_state": {"method": "r²SCAN", "program": "dft", "energy_above_hull_meV_per_atom": 23, "magnetic_order": "none"}, "notes_on_the_results": {"notes": ["The free electrons' plasma energy is 4.31 eV (5.0 along a, 4.8 along b and 2.8 along c). The plasmon is given for light polarised along a, where the crystal conducts best. That polarisation's ε₁ first rises through zero at 1.12 eV, but with an ε₂ of 23 that is too damped to count as a plasmon. The lowest zero that is sharp, or has little loss, is the plasmon at 16.26 eV.", "Up to 8 eV, the mean ε₂ of the transitions between bands has a local peak of 31 at 2.0 eV. For light polarised along a, the ε₂ of the transitions between bands is already over 1 at 0.3 eV, the lowest energy that is looked at, so no onset is given. A clear window, in which it stays under 1 just above the plasmon, is looked for only where the plasmon lies under 5 eV.", "At 633 nm, depending on the polarisation, it reflects 55% along a, 53% along b and 63% along c, a contrast of 10 points.", "The absorption of a small sphere of it in water has no strong, clear peak between 0.5 and 5 eV, but rises to 39 μm² per μm³ by 5 eV. The sphere's plasmon needs ε₁ near −3.5 and a small ε₂.", "From 2.06 eV to 3.24 eV, ε₁ is negative for one polarisation and positive for another, and that is the widest of several such stretches. But to count as hyperbolic it has to be larger in size than ε₂ in both, and no such range is 0.05 eV wide. Within that stretch it comes nearest at 2.42 eV, where ε is 1.2 + 25i along a, 4.8 + 24i along b and −5.9 + 31i along c."]}, "run_times": {"this_property": ["r²SCAN single point with independent-particle optics (16 atoms, 216 k-points, 108-point k-mesh for the optics, 155 bands, k·p interpolation between the k-points): 2.0 min on 4 vCPUs (AMD EPYC)."]}}